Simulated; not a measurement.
{"formula": "Sr8AgSn2", "space_group": "C2/m", "property": "magnetic ground state among collinear orders", "method": {"name": "r²SCAN", "program": "dft", "known_error": "On metals with no moment on V to Ni or in an f shell in our tests, it told rightly whether a magnet has a net moment or is an antiferromagnet in 4 of 7, gave moments to 7 of 18 that have no magnetic order, and made weak magnets' moments several times too large. Its competing phases and elements may have used any of our builds. Put on one zero, their energies agreed within 0.13 meV per atom in nine of ten, but about one magnetic run in fifty ended in another state."}, "notes": ["The moments are spins alone, and a site's is that within a sphere whose radius is about 0.4 of its atom's shortest bond.", "A label such as Sr1 counts that element's sites, in the structure's order.", "The values with spin–orbit coupling rest on a further run, with no atom moved and the spins started along c. All the others leave it out.", "The polarisation is averaged over about 0.1 eV."], "caution": "Some of these results are doubtful; see the notes after them.", "structure": {"cell": {"a": 21.086, "b": 5.535, "c": 7.849, "beta": 104.15}, "sites": [["Sr", "4i", 0.0932, 0, 0.4432], ["Sr", "4i", 0.1598, 0, 0.9629], ["Sr", "4i", 0.2884, 0, 0.6891], ["Sr", "4i", 0.4671, 0, 0.206], ["Ag", "2a", 0, 0, 0], ["Sn", "4i", 0.3092, 0, 0.2772]], "relaxed_in": "r²SCAN", "starting_structure": "a calculated one from the Alexandria database"}, "values": {"magnetic_order": "ferromagnetic", "kind_of_order_is_decided_in_this_method": false, "net_moment_μB_per_formula_unit": 1.48, "magnetisation_T": 0.039, "site_moments_μB": {"Sr1": 0.07, "Sr3": [0.06, 0.03], "Sr4": [0.08, 0.03]}, "spin_polarisation_at_fermi_level_percent": 51, "with_spin_orbit": {"net_spin_moment_μB_per_formula_unit": 1.36}, "without_it_on_the_same_k_points": {"net_spin_moment_μB_per_formula_unit": 1.36}}, "ground_state": {"method": "r²SCAN", "program": "dft", "energy_above_hull_meV_per_atom": 64}, "notes_on_the_results": {"notes": ["A rougher run with slight opposed spins ended close enough in energy to parallel spins that those may not be the lowest, so the kind of order isn't decided.", "By their coarse meshes of k-points, the list's energies can be several meV off.", "DFT often gives a metal weak moments that the real one lacks, so this one's may not be real.", "This is the lowest state found from eight collinear starts. The list's distances and energies, per magnetic atom, are from rougher runs with fewer k-points, on the structure relaxed from parallel spins. With the two compared states relaxed and with the full k-points, the best other state lies 18.8 meV per magnetic atom higher. Most of the moment lies outside the spheres of the atoms that count as magnetic, so these energies aren't couplings between those atoms' spins. One rougher run, whose opposed spins are slight within the atomic spheres, ended 5.4 meV per magnetic atom above parallel spins, and isn't counted among the other states. So parallel spins may lead by less or not at all. The atoms that count as magnetic here are half of the Sr.", "In its magnetic order, a distortion shifts atoms by up to 0.07 Å, which is averaged out in the structure that is given."]}}